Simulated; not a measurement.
{"formula": "BaSrRu2O8", "space_group": "R-3", "property": "refractive index and optical absorption", "method": {"name": "r²SCAN by independent particles, moved to HSE06's gap, without excitons, local fields, phonons or spin–orbit coupling", "program": "dft", "known_error": "We have no test on magnets, and in our tests on 54 other crystals with direct gaps over 1.2 eV, it missed the refractive index measured below the gap by 3% on average."}, "notes": ["The onsets share the error of HSE06's gap. In our one test on a magnet of a 4d or 5d metal HSE06's gap was about 2 eV wider than the measured one, and in 44 magnetic insulators of 3d metals it missed by 0.7 eV on average.", "The remaining notes are on the crystal's structure and ground state.", "r²SCAN can choose the wrong magnetic order, or give one to a crystal that really has none."], "caution": "Some of these results are doubtful; see the notes after them.", "structure": {"cell": {"a": 5.5, "c": 22.365}, "sites": [["Ba", "3a", 0, 0, 0], ["Sr", "3b", 0, 0, 0.5], ["Ru", "6c", 0, 0, 0.2523], ["O", "6c", 0, 0, 0.3314], ["O", "18f", 0.0036, 0.3801, 0.4354]], "relaxed_in": "r²SCAN", "starting_structure": "a calculated one from the Alexandria database"}, "values": {"refractive_index_at_long_wavelengths": 2.06, "electronic_permittivity": 4.23, "refractive_index_at_589_nm": 2.16, "refractive_index_at_589_nm_by_polarisation": {"across c": 2.17, "along c": 2.14}, "birefringence_at_long_wavelengths": 0.032, "birefringence_at_589_nm": 0.022, "abbe_number": null, "onset_of_direct_absorption_at_1_per_μm_eV": 2.63, "onset_above_band_gap_eV": 0.02, "onset_of_direct_absorption_at_10_per_μm_eV": 2.81, "direct_absorption_at_589_nm_per_μm": 0, "efficiency_of_an_ideal_solar_cell_0.5_μm_thick_by_direct_absorption_percent": 7.5}, "ground_state": {"method": "r²SCAN", "program": "dft", "energy_above_hull_meV_per_atom": 78, "magnetic_order": "antiferromagnetic"}, "notes_on_the_results": {"notes": ["Every transition is moved up by 1.31 eV, which makes the least direct gap 2.62 eV, as in HSE06. That is also its band gap.", "The transition across r²SCAN's least direct gap is weak: its Kane energy 2|p|²/m is 0.02 eV, as a mean over polarisations (0.01 across c and 0.03 along c). The first transition at that point whose mean Kane energy is 1 eV or more lies 2.39 eV higher.", "The polarisations' onsets lie close together: their spread, from where one reaches 1 per μm to where all do, is 0.05 eV.", "Up to 10 eV, the mean ε₂, smoothed by 0.1 eV, has 5 peaks, of which the lowest in energy and the most prominent are 1.2 at 2.8 eV, 6.2 at 4.9 eV, 5.9 at 6.5 eV and 5.6 at 8.2 eV.", "The mean index rises by 0.1474 from 656 to 486 nm, for an Abbe number of 7.9, which doesn't count, since the crystal absorbs at or near those wavelengths.", "Sunlight (AM1.5G) offers 4.9 mA/cm² above the band gap of 2.62 eV, of which a film 500 nm thick on a mirror, with no reflection at its front, absorbs 3.5. With only the radiative loss of a perfect absorber with that gap, a film's efficiency would be 7.5%. That is as uncertain as the absorption near the edge.", "The shift exceeds the gap that it corrects, so the strength of the absorption near the edge is uncertain. Where that absorption is strong, the index is uncertain too, even at long wavelengths. In a magnet one shift for all transitions is crude, and those within an ion's own shell, which colour many such crystals, are missing.", "The remaining notes are on the crystal's structure and ground state.", "Without a U, the gap in r²SCAN of a compound with moments on an open d shell can be several times too narrow.", "The ground state leaves out spin–orbit coupling, which is strong on Ru, and can change or remove the moments, and with them the order and any gap."]}, "run_times": {"this_property": ["HSE06 single point with band energies (24 atoms, 25 k-points, bands at 3 k-points, spin-polarised): 57 s on 16 vCPUs (AMD EPYC).", "r²SCAN single point with independent-particle optics (24 atoms, 98 k-points, 220 bands, k·p interpolation between the k-points, spin-polarised): 66 s on 16 vCPUs (AMD EPYC).", "r²SCAN single point with independent-particle optics (24 atoms, 98 k-points, 1 k-point for the optics, 72 empty bands, spin-polarised): 51 s on 16 vCPUs (AMD EPYC).", "Together these used 46 vCPU-minutes."]}}